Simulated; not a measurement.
{"formula": "Cd2B2O5", "space_group": "P-1", "property": "large polarons", "method": {"name": "r²SCAN, by Fröhlich's model and Feynman's solution of it, from the band masses, the Born charges and the vibrations at Γ", "program": "dft", "known_error": "In our tests on six simple semiconductors and halides, the electrons' coupling lay within 20% of the value that follows from measurements in five (listed by Devreese, arXiv:cond-mat/0004497) and was half of it in CuCl (whose measured phonon we took from memory), and holes, edges of d or f bands and compounds of Pb, Bi or Po weren't tested."}, "notes": ["Masses are in electron masses, at the polar phonons' energy from each band edge, and α is the Fröhlich coupling. The model leaves out short-range forces, which can trap a carrier whatever its α.", "Here k is in the reciprocal vectors of the cell that is given.", "The remaining notes are on the crystal's structure and ground state.", "The gap in r²SCAN is typically 20 to 30% too narrow, by our tests."], "values": {"electron_frohlich_coupling": 2.3, "electron_polaron_binding_meV": 122, "electron_polaron_mass_m_e": 0.7, "hole_frohlich_coupling": 7.56, "hole_polaron_binding_meV": null, "hole_polaron_mass_m_e": null, "mean_longitudinal_polar_phonon_meV": 51}, "structure": {"cell": {"a": 3.45, "b": 6.372, "c": 9.965, "alpha": 105.72, "beta": 90.78, "gamma": 91.82}, "sites": [["Cd", "2i", 0.2257, 0.3473, 0.0924], ["Cd", "2i", 0.2495, 0.7764, 0.6255], ["B", "2i", 0.3227, 0.8745, 0.1813], ["B", "2i", 0.3284, 0.3274, 0.656], ["O", "2i", 0.2007, 0.0802, 0.1981], ["O", "2i", 0.2569, 0.2922, 0.5177], ["O", "2i", 0.2713, 0.705, 0.0645], ["O", "2i", 0.2737, 0.524, 0.7495], ["O", "2i", 0.4767, 0.1527, 0.6999]], "relaxed_in": "r²SCAN", "starting_structure": "a measured one from the Crystallography Open Database"}, "ground_state": {"method": "r²SCAN", "program": "dft", "energy_above_hull_meV_per_atom": 0, "magnetic_order": "none"}, "notes_on_the_results": {"notes": ["ε∞ is 3.23 and ε₀ is 8.97, and 1/ε∞ − 1/ε₀, as a mean over directions, is 0.197. The longitudinal polar modes that screen most lie between 18 and 180 meV. One mean stands for them only roughly.", "Electrons, at Γ: the conductivity mass is 0.44, and α uses ⟨√m⟩² = 0.44. Summed over the polar modes, α is 2.30, and with a mean phonon of 51 meV the length √(ħ/2mω) is 13.0 Å. The polaron is bound by 122 meV, and its mass is 0.70.", "Holes, at a point near k = (0.33, 0, −0.33): the conductivity mass is 4.3, and α uses ⟨√m⟩² = 4.5. Summed over the polar modes, α is 7.56, and with a mean phonon of 49 meV the length √(ħ/2mω) is 4.2 Å. The polaron is bound by 444 meV, and its mass is 170. With the band's anisotropy, the coupling adds to the polaron's mass, to first order, as α = 9.57 would in a round band. By direction and band, the masses run from about 1.8 to 25 or more, so one mass stands for them only roughly. The polaron's binding and mass count as no value, since so strongly coupled a carrier may well trap itself and hop, which a large polaron's model doesn't describe. Many carriers would lie further from the edge than the band was followed, so the conductivity mass and the polaron's mass are rough. At Γ the valence bands are within 0.02 eV of this edge, which a parabola with that conductivity mass wouldn't be, so the holes' values are rough.", "Each band within 0.12 eV of an edge is calculated out to 0.4 Å⁻¹ from it, and interpolated smoothly between the calculated directions. The conductivity mass is from the carriers' mean squared speed in those bands, by Boltzmann's weights. Their kT is set to two fifths of the phonons' energy, so that a parabolic band's current would be carried at that energy.", "For the coupling and the range of masses, a band is taken as a parabola in each direction, which understates α and the polaron's mass where it flattens further out. Where it doesn't reach the phonons' energy, the parabola is fitted where it comes nearest to that, and is rough. In the coupling, a split-off band counts by its Boltzmann factor at 300 K, or is left out if it's over 0.04 eV away and flat in some direction. A polaron's mass is the conductivity mass times the factor that Feynman's whole solution gives for the ellipsoid that best fits its band."]}, "run_times": {"this_property": ["r²SCAN DFPT Γ-point phonons, permittivity and Born charges with their ground state (18 atoms, 48 k-points, further k-points of its own for the field's response): 6 s on one H100 GPU.", "r²SCAN single point with band energies, 2 runs (18 atoms, 48 k-points): 9 s (bands at 189 k-points) and 14 s (bands at 392 k-points) on 16 vCPUs (AMD EPYC).", "Together these used 6.1 vCPU-minutes and 6 s of an H100."]}}